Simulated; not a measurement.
{"title": "A matched pair for the selective deposition of Ru: Ru(EtCp)₂, with APTES as the inhibitor, on Ru(0001) and on SiO₂", "precursor": "Ru(EtCp)₂ [bis(ethylcyclopentadienyl)ruthenium]", "inhibitor": "APTES [(3-aminopropyl)triethoxysilane]", "series": ["Selective deposition: Ru(EtCp)₂ [bis(ethylcyclopentadienyl)ruthenium], after each inhibitor, on two surfaces. The first is bare Ru(0001), and the second is amorphous SiO₂ with 4.1 OH per nm²"], "method": "Plane-wave PAW DFT, on periodic slabs. Learned potentials quenched any glass and proposed the poses and paths, and r²SCAN+rVV10 refined the lowest, so it gives the structures, bond lengths and charges. The other functionals' energies are single points on those structures, with hybrids only where the slab has a gap. A lower pose or path may exist, and only a few sorts of first reaction were searched. On a layer those were up to three sorts at what is left of the surface, and one attack on the inhibitor.", "known_errors": "Such calculations failed our test of whether they predict a measured selectivity. A kinetic rule, which we fixed beforehand, turned their energies into a call of growth on one surface, on the other, or with no selectivity. It was right for 22 of 50 published cases (44%), where always saying “no selectivity” is right for 25. Of the 25 selective cases it got 6 and had 3 backwards, and it called 9 of the other 25 selective. Where all the functionals agreed it was right for 19 of 38. On 24 further cases it got 11, as does that same guess. This tests the slabs, the energies and that rule together, and says nothing of any one energy's accuracy. The simpler comparisons of rates that are given here weren't tested themselves, and neither they nor the methods' agreement should be read as a forecast of whether or where a film grows. Each surface is one small, ideal patch, which is taken to stay as it is. A rate is that of the most reactive site that was found, however scarce, so a face with few such sites can seem as reactive as one with many. Steps, grain boundaries, dirt, later reactions, the precursor's decomposition in the gas and the growth of nuclei are left out, so a ratio of first steps' rates isn't a film's selectivity. This method's transition states missed our check against measurements: r²SCAN+rVV10 put 18 of 19, mostly of small molecules on silicon and metals, lower against the gas than experiments do, and was off by 0.38 eV on average (76% of their mean size, or 3.7 decades in a rate at 250 °C), and rev-vdW-DF2 by 0.30 eV (59%). A second check judged r²SCAN+rVV10's mean errors by pass marks that we fixed beforehand. Its measurements are mostly of small molecules, and its desorptions mostly of weakly bound ones, near 200 K. The 55 free-energy barriers to desorption from metals were 22% off, mostly too high, which passes, but is no better than guessing one value for all (rev-vdW-DF2 was 30% off, mostly too low, and misses). Without Au and Ag r²SCAN+rVV10's error is 32%, which would miss. The 31 on bare oxides and graphite were 18% off, which passes (rev-vdW-DF2 was 29% off, and misses). The 20 prefactors of desorption were 1.5 decades off, mostly too high, which only just passes, but is no better than guessing one value for all. The 16 free-energy barriers to a first reaction on metals were 26% off, mostly too low, which misses (rev-vdW-DF2 was 26% off, mostly too low, and misses). The 14 free-energy barriers to a layer's decomposition on metals were 51% off, mostly too high, which misses, and is no better than guessing one value for all (rev-vdW-DF2 was 50% off, and misses). The worst was four times too high, in a perfect layer that left its fragments no free site, and 3 more layers gave no value. The 10 chances that a precursor reacts at a collision were 4.2 decades off, too high in 8, which misses, and is no better than guessing one value for all (rev-vdW-DF2 was 4.0 decades off, too high in 8, and misses). About half of those references are our estimates from the dose that saturates a face, whereas the calculation is for its best site. The 12 chances that H₂ or CH₄ reacts at a collision with a metal were 1.6 decades off, too high in 12, which passes (rev-vdW-DF2 was 1.0 decades off, too high in 10, and passes). The 43 full layers' densities were 27% off, which misses. On metals the outcome was right for 42 of 43 molecules that react on heating, and 18 of 27 that leave whole, which misses. Another 5 of its slowest cases hadn't ended. No rate was checked for a precursor of Mo, Ru or Hf, on a native oxide, or for any precursor on a layer. The SiO₂ slab isn't in its lowest form. The values here count from the slab as it was prepared, unless they say otherwise.", "definitions": "Energies are electronic ones, in eV, with no zero-point term. A binding energy, a top and a reaction energy count from the surface and the molecule apart, and are negative where they lie lower. A reaction's top is its highest saddle, or what stands in for one, and its products may lie higher still. Its barrier is that top above the whole molecule's bound state, as it's given. No barrier was searched between that state and the gas or a path's start, so the desorption barrier is taken as the binding's size. A reaction's values are those of the site where its path was followed, and its product may lie lower at another. A table of the fastest reaction's rates takes each method's own fastest at each temperature. But on a layer each reaction's way in from the gas was followed too, and gives the top where it's the harder step. A layer's loss counts from the intact layer, with any co-reactant apart. It's that of one of the better-held molecules, so a weaker one may go sooner, and the last ones later. A method that has no value for it is given r²SCAN+rVV10's in the fates. Those and the uptakes are a freshly dosed layer's, before any co-reactant. A star marks what is bound to the surface, and ·H a molecule or ligand that has taken up a hydrogen.", "rates": {"about": "Rates are by transition-state theory, from each named method's energies on r²SCAN+rVV10's structures, with a value for each temperature. The spread is the range of the methods' logarithms. rev-vdW-DF2 and optB88-vdW are close kin, so their agreement shows little. Gases are ideal, with their translation, rigid rotation, symmetry number and spin. Calculated vibrations are r²SCAN+rVV10's harmonic ones, of the whole molecule and of the surface's light atoms that it engages. A small imaginary one counts as real, and any under 50 cm⁻¹ is raised to that. Estimated vibrations come from a rule of ours, which turns a gas's rigid motions into soft vibrations and is fitted to calculated ones, so their prefactors are only typical ones. On 919 calculated states, most of them outside that fit, it misses the free energy's thermal part by 12% on average (about 13-fold in a rate at 280 °C), and by far more with bulky ligands, so it's shifted to match a like calculated state where there is one. For a bulky precursor that is bonded or reacting on an insulator's layer, that shift instead comes from fits of ours to how tightly its structure is held, made on about 4,000 calculated states. With each face left out in turn, they miss those states' thermal part by 5% on average (about threefold in a rate at 250 °C). They're less sure in the most crowded states, and at a top that is no saddle. On a conductor's layer the same fits are used, and are less sure, since they were made on insulators. They're corrected there by half of their mean miss on the clean face, for that precursor or else for others. Every site is taken to cover 0.2 nm², to match the calculated one, to ignore its neighbours and to trap each molecule that strikes it while it's empty. Desorption follows from that by detailed balance. “At once” marks a constant over kT/h, about 10¹³ s⁻¹, where this theory fails and no spread is given. A reaction's rate is how fast an unreacted site is converted for good, if that were its only reaction. A product can fall back until its by-product leaves, or until a further step uses it up, which is assumed to take a second. Only the time that a site spends unreacted is counted, so a rate can exceed that step's. A reaction with no barrier, whose product lies below the bound molecule, is taken straight from the gas, with no wait as that molecule, so its rate is an upper limit. A layer's group that leaves as a molecule counts as lost only once it's in the gas. An H atom that splits off an arriving molecule on a metal is assumed not to return. The rate includes the wait for a molecule, so it can't exceed the collisions, and methods that all reach that limit may still differ on the barrier. Tunnelling, other conformers and a weakly bound molecule's free gliding are left out, so the spread isn't the whole error. These are single steps on an ideal face, and not rates of growth.", "celsius": [150, 250, 350], "pressures_Pa": {"precursor": 10, "inhibitor": 100}}, "surfaces": {"Ru(0001)": {"is": "bare Ru(0001)", "work_function_eV": {"r²SCAN+rVV10": 5.15}}, "SiO₂": {"is": "amorphous SiO₂ with 4.1 OH per nm²", "note": "This is one patch of 1.5 nm² of one glass, whose sites differ from each other and from other patches'. It has strained small rings, and hollows about 5 Å deep.", "slab's_band_edges_from_the_vacuum_eV": {"r²SCAN+rVV10": {"highest_filled": -8.15, "lowest_empty": -1.93}, "HSE06-D3(BJ)": {"highest_filled": -9.09, "lowest_empty": -1.75}}}}, "precursor_on_the_clean_surfaces": {"Ru(0001)": {"cell": "1.01 nm², 64 atoms before the gas, 3×3 k-points and 510 eV", "doubts": ["Some of these results are doubtful; see the notes after them."], "whole_molecule": {"shortest_distances_Å": {"its Ru to the face's Ru": 2.56, "its C to the face's Ru": 2.14}, "its_most_stretched_bond": "Ru–C, by 114%", "bader_charge_of_the_bound_molecule_e": -0.38, "binding_energy_eV": {"r²SCAN+rVV10": -3.15, "rev-vdW-DF2": -2.7, "optB88-vdW": -2.62, "spread": "0.53 eV (17%)"}, "vibrations": "calculated", "desorption": {"log10_prefactor_per_second_at_250_C": 18.1, "log10_rate_constant_per_second": {"r²SCAN+rVV10": [-20.3, -13.0, -8.0], "rev-vdW-DF2": [-15.0, -8.6, -4.3], "optB88-vdW": [-14.0, -7.9, -3.7], "spread": [6.3, 5.1, 4.3]}}}, "fastest_reaction_by_r²SCAN+rVV10_at_250_C": {"equation": "Ru(EtCp)₂ → C₁₄H₁₇Ru* + H*, by C–H scission", "doubts": ["Its top is the highest structure on the lowest way through all that DFT's search calculated, and may be no true saddle.", "Some of these results are doubtful; see the notes after them."], "sort": "scission of one of its C–H bonds", "lengths_at_its_top_Å": {"C–H, parting": 1.44}, "bader_charge_of_the_gas's_atoms_at_its_end_e": -0.59, "barrier_eV": {"r²SCAN+rVV10": 0.21, "rev-vdW-DF2": 0.18, "optB88-vdW": 0.22, "spread": "0.04 eV (19%)"}, "reaction_energy_eV": {"r²SCAN+rVV10": -3.94, "rev-vdW-DF2": -3.44, "optB88-vdW": -3.31, "spread": "0.63 eV (16%)"}, "vibrations": "calculated", "log10_prefactor_per_second_at_250_C": 13.0, "notes_on_the_results": {"doubts": ["An approximate top stands in for its transition state, so its rate is rough.", "On its path the molecule comes near its periodic image, so the values include that contact."]}}, "log10_rate_of_the_fastest_reaction_per_site_per_second": {"r²SCAN+rVV10": [4.2, 4.1, 4.1], "rev-vdW-DF2": [4.2, 4.1, 4.1], "optB88-vdW": [4.2, 4.1, 4.1], "spread": [0.0, 0.0, 0.0]}, "other_reactions": [{"equation": "Ru(EtCp)₂ → Ru(EtCp)* + EtCp*", "no_result": "DFT followed it, but its top, its product or its rate was unsound, so its values are left out. As calculated it wasn't clearly faster than those that are given, though it might be."}], "notes_on_the_results": {"doubts": ["The bound molecule comes within 2.3 Å of its periodic image, so its energy includes that contact.", "The bound molecule has a bond far longer than in the gas (Ru–C, by 114%), so it's only loosely called whole. Its binding, and the barriers that count from it, are those of a molecule that has already opened or partly come apart."]}}, "SiO₂": "It isn't given here."}, "inhibitor_on_the_clean_surfaces": {"Ru(0001)": {"cell": "1.01 nm², 64 atoms before the gas, 3×3 k-points and 540 eV", "doubts": ["Some of these results are doubtful; see the notes after them."], "whole_molecule": {"shortest_distances_Å": {"its N to the face's Ru": 2.25, "its O to the face's Ru": 2.33}, "bader_charge_of_the_bound_molecule_e": -0.05, "binding_energy_eV": {"r²SCAN+rVV10": -2.63, "rev-vdW-DF2": -2.12, "optB88-vdW": -2.25, "spread": "0.51 eV (19%)"}, "vibrations": "calculated", "desorption": {"log10_prefactor_per_second_at_250_C": 20.6, "log10_rate_constant_per_second": {"r²SCAN+rVV10": [-10.8, -4.7, -0.7], "rev-vdW-DF2": [-4.7, 0.2, 3.4], "optB88-vdW": [-6.2, -1.0, 2.4], "spread": [6.1, 4.9, 4.1]}}}, "fastest_reaction_by_r²SCAN+rVV10_at_250_C": {"equation": "APTES → C₉H₂₂NO₃Si* + H*, by C–H scission", "doubts": ["Some of these results are doubtful; see the notes after them."], "sort": "scission of one of its C–H bonds", "lengths_at_its_top_Å": {"C–H, parting": 1.43}, "bader_charge_of_the_gas's_atoms_at_its_end_e": -0.65, "barrier_eV": {"r²SCAN+rVV10": 0.39, "rev-vdW-DF2": 0.44, "optB88-vdW": 0.57, "spread": "0.18 eV (46%)"}, "reaction_energy_eV": {"r²SCAN+rVV10": -3.3, "rev-vdW-DF2": -2.68, "optB88-vdW": -2.67, "spread": "0.63 eV (19%)"}, "vibrations": "calculated and estimated", "log10_prefactor_per_second_at_250_C": 12.6, "notes_on_the_results": {"doubts": ["On its path the molecule comes near its periodic image, so the values include that contact.", "Its reaction energy is that of a lower form of the product, to which no way was calculated."]}}, "log10_rate_of_the_fastest_reaction_per_site_per_second": {"r²SCAN+rVV10": [5.2, 5.2, 5.2], "rev-vdW-DF2": [5.2, 5.2, 5.2], "optB88-vdW": [5.2, 5.2, 5.2], "spread": [0.0, 0.0, 0.0]}, "other_reactions": [{"equation": "APTES → Si(OEt)₂(C₃H₈N)* + OEt*", "doubts": ["Some of these results are doubtful; see the notes after them."], "r²SCAN+rVV10": {"reaction_energy_eV": -3.08}, "notes_on_the_results": {"doubts": ["On its path the molecule comes near its periodic image, so the values include that contact."]}}], "notes_on_the_results": {"doubts": ["The bound molecule comes within 2.4 Å of its periodic image, so its energy includes that contact."]}}, "SiO₂": {"whole_molecule": {"shortest_distances_Å": {"its O to the face's H": 1.65}, "its_most_stretched_bond": "Si–O, by 6%", "bader_charge_of_the_bound_molecule_e": 0.1, "binding_energy_eV": {"r²SCAN+rVV10": -1.75, "rev-vdW-DF2": -1.67, "optB88-vdW": -2.03, "HSE06-D3(BJ)": -1.82, "ωB97M-V": -1.76, "spread": "0.36 eV (21%)"}, "vibrations": "calculated", "desorption": {"log10_prefactor_per_second_at_250_C": 21.6, "log10_rate_constant_per_second": {"r²SCAN+rVV10": [1.9, 5.7, 8.2], "rev-vdW-DF2": [2.9, 6.5, 8.9], "optB88-vdW": [-1.4, 3.0, 6.0], "HSE06-D3(BJ)": [1.1, 5.1, 7.7], "ωB97M-V": [1.7, 5.6, 8.1], "spread": [4.3, 3.5, 2.9]}}}, "fastest_reaction_by_r²SCAN+rVV10_at_250_C": {"equation": "APTES → SiC₉H₂₃NO₃(H)*, with what it took from the face in brackets", "doubts": ["Some of these results are doubtful; see the notes after them."], "sort": "a reaction in which the face's O–H bond parts", "bader_charge_of_the_gas's_atoms_at_its_end_e": 0.31, "reaction_energy_eV": {"r²SCAN+rVV10": -1.96, "rev-vdW-DF2": -1.92, "optB88-vdW": -2.27, "HSE06-D3(BJ)": -2.03, "ωB97M-V": -1.87, "spread": "0.40 eV (20%)"}, "vibrations": "calculated", "notes_on_the_results": {"doubts": ["No barrier was found on the path to its product. By r²SCAN+rVV10 at 250 °C its product mostly falls back, so its rate rests on the assumed further step, and would be higher if that is quicker."]}}, "log10_rate_of_the_fastest_reaction_per_site_per_second": {"r²SCAN+rVV10": [5.0, 1.2, -0.4], "rev-vdW-DF2": [4.8, 0.9, -0.9], "optB88-vdW": [5.2, 4.1, 1.1], "HSE06-D3(BJ)": [5.2, 1.9, -0.6], "ωB97M-V": [4.4, 0.4, -0.7], "spread": [0.8, 3.7, 2.0]}, "other_reactions": [{"equation": "O–H* + APTES → O–Si(OEt)₂(C₃H₈N)* + EtOH", "doubts": ["Some of these results are doubtful; see the notes after them."], "r²SCAN+rVV10": {"reaction_energy_with_the_by_product_in_the_gas_eV": -1.0}, "notes_on_the_results": {"doubts": ["Another proposed path, which might be lower, came to nothing in DFT."]}}, {"equation": "APTES → C₉H₂₂NO₃Si* + H*, by N–H scission, opening one of the face's Si–O bonds", "r²SCAN+rVV10": {"reaction_energy_eV": -1.4}, "notes_on_the_results": {"doubts": ["At 250 °C its product mostly falls back.", "A path with a saddle 0.19 eV lower was passed over, for its poorer product or its other stages."]}}, {"equation": "OH* + APTES → C₉H₂₂NO₃Si* + H₂O", "doubts": ["Some of these results are doubtful; see the notes after them."], "r²SCAN+rVV10": {"reaction_energy_with_the_by_product_in_the_gas_eV": -0.18}, "notes_on_the_results": {"doubts": ["Another proposed path, which might be lower, came to nothing in DFT."]}}]}}, "inhibitor_layers": {"Ru(0001)": {"form": "a layer of SiC₉H₂₂NO₃ from APTES, held by C–Ru, N–Ru and O–Ru bonds (APTES → SiC₉H₂₂NO₃* + ½ H₂)", "molecules_in_the_cell": 2, "molecules_per_nm2": 1.3, "height_Å": 7.2, "bonds_to_the_face": {"N–Ru": {"for_each_molecule": 1.0, "mean_Å": 2.19}, "C–Ru": {"for_each_molecule": 1.0, "mean_Å": 2.17}, "O–Ru": {"for_each_molecule": 2.0, "mean_Å": 2.31}}, "share_of_the_face_hidden_from_above": 0.79, "widest_opening_from_above_Å": 3.0, "widest_opening_with_one_missing_Å": 6.9, "energy_of_adding_the_first_eV": {"r²SCAN+rVV10": -2.96, "rev-vdW-DF2": -2.45, "optB88-vdW": -2.49, "spread": "0.51 eV (17%)"}, "loss_by_heat": {"equation": "C₉H₂₂NO₃Si* → C₉H₂₁NO₃Si + H*", "doubts": ["Some of these results are doubtful; see the notes after them."], "top_eV": {"r²SCAN+rVV10": 0.5, "rev-vdW-DF2": 0.49, "optB88-vdW": 0.59, "spread": "0.10 eV (20%)"}, "note": "In r²SCAN+rVV10 its top is crossed far faster than this, and the rate is set by the escape of what leaves.", "reaction_energy_with_the_by_product_adsorbed_eV": {"r²SCAN+rVV10": -0.35, "rev-vdW-DF2": -0.32, "optB88-vdW": -0.22, "spread": "0.13 eV (37%)"}, "reaction_energy_with_the_by_product_in_the_gas_eV": {"r²SCAN+rVV10": 3.29, "rev-vdW-DF2": 2.78, "optB88-vdW": 2.98, "spread": "0.51 eV (16%)"}, "vibrations": "calculated", "log10_rate_per_molecule_per_second": {"r²SCAN+rVV10": [-20.2, -12.0, -6.4], "rev-vdW-DF2": [-13.8, -6.8, -2.1], "optB88-vdW": [-15.0, -7.7, -2.9], "spread": [6.4, 5.2, 4.3]}, "notes_on_the_results": {"doubts": ["The layer is crowded, in that its weakest molecule gains 0.7 eV less than a lone one in r²SCAN+rVV10. Any one molecule's loss can relieve that, so a fast loss may only thin the layer.", "Its molecules also rest on the face by a fully bonded N, O or S. Scissions at that atom weren't searched, so the layer may go far sooner than this."]}}}, "SiO₂": {"form": "a layer of SiC₇H₁₈NO₂ from APTES, held by Si–O bonds, in place of some of the face's H (APTES + H* → SiC₇H₁₈NO₂* + C₂H₆O)", "molecules_in_the_cell": 2, "molecules_per_nm2": 1.4, "height_Å": 4.1, "bonds_to_the_face": {"Si–O": {"for_each_molecule": 1.0, "mean_Å": 1.64}}, "hydrogen_bonds": {"the face's O–H to its N": {"for_each_molecule": 1.0, "mean_Å": 1.63}, "its N–H to the face's O": {"for_each_molecule": 0.5, "mean_Å": 2.28}}, "share_of_the_face_hidden_from_above": 0.75, "widest_opening_from_above_Å": 3.0, "widest_opening_with_one_missing_Å": 7.3, "face's_protons_left_in_the_cell": {"O–H": 4}, "energy_of_adding_the_first_eV": {"r²SCAN+rVV10": -1.39, "rev-vdW-DF2": -1.34, "optB88-vdW": -1.57, "HSE06-D3(BJ)": -1.52, "ωB97M-V": -1.33, "spread": "0.24 eV (17%)"}, "loss_by_heat": {"equation": "C₇H₁₈NO₂Si* + H* → C₃H₉N + C₄H₁₀O₂Si*", "doubts": ["Some of these results are doubtful; see the notes after them."], "top_eV": {"r²SCAN+rVV10": 2.58, "rev-vdW-DF2": 2.51, "optB88-vdW": 2.59, "HSE06-D3(BJ)": 2.63, "ωB97M-V": 2.76, "spread": "0.25 eV (10%)"}, "reaction_energy_with_the_by_product_in_the_gas_eV": {"r²SCAN+rVV10": 1.24, "rev-vdW-DF2": 1.15, "optB88-vdW": 1.38, "HSE06-D3(BJ)": 1.16, "ωB97M-V": 1.26, "spread": "0.23 eV (19%)"}, "vibrations": "calculated", "log10_rate_per_molecule_per_second": {"r²SCAN+rVV10": [-15.1, -9.5, -5.7], "rev-vdW-DF2": [-14.2, -8.8, -5.2], "optB88-vdW": [-15.2, -9.6, -5.8], "HSE06-D3(BJ)": [-15.6, -9.9, -6.1], "ωB97M-V": [-17.1, -11.2, -7.1], "spread": [2.9, 2.4, 1.9]}, "notes_on_the_results": {"doubts": ["A stretch of its way has no located saddle, and a higher one may lie there.", "One of its bonds parts where no saddle was located, so its saddle is that of another stage."]}}}}, "precursor_on_a_full_layer": {"Ru(0001)": {"cell": "1.57 nm², with 172 atoms in the slab and its layer, 2×2 k-points and a cutoff of 540 eV", "not_searched": ["The clean face's reaction Ru(EtCp)₂ → Ru(EtCp)* + EtCp* wasn't searched here."], "whole_molecule": {"shortest_distances_Å": {"its H to an inhibitor's H": 2.11}, "height_of_its_Ru_above_the_undisturbed_layer's_highest_heavy_atom_Å": -0.5, "bader_charge_of_the_bound_molecule_e": -0.02, "binding_energy_eV": {"r²SCAN+rVV10": -0.98, "rev-vdW-DF2": -0.82, "optB88-vdW": -1.17, "spread": "0.35 eV (36%)"}, "vibrations": "estimated", "desorption": {"log10_prefactor_per_second_at_250_C": 18.2, "log10_rate_constant_per_second": {"r²SCAN+rVV10": [7.8, 9.9, 11.2], "rev-vdW-DF2": [9.7, 11.4, 12.5], "optB88-vdW": [5.6, 8.1, 9.7], "spread": [4.1, 3.3, 2.8]}}}, "fastest_reaction_by_r²SCAN+rVV10_at_250_C": {"equation": "Ru(EtCp)₂ → C₁₄H₁₇Ru* + H*, by C–H scission", "doubts": ["Some of these results are doubtful; see the notes after them."], "sort": "scission of one of its C–H bonds", "lengths_at_its_top_Å": {"C–H, parting": 1.5}, "barrier_eV": {"r²SCAN+rVV10": 0.81, "rev-vdW-DF2": 0.9, "optB88-vdW": 1.03, "spread": "0.22 eV (27%)"}, "reaction_energy_eV": {"r²SCAN+rVV10": -1.15, "rev-vdW-DF2": -0.84, "optB88-vdW": -1.06, "spread": "0.31 eV (27%)"}, "vibrations": "estimated", "log10_prefactor_per_second_at_250_C": 12.8, "notes_on_the_results": {"doubts": ["By r²SCAN+rVV10 at 250 °C its H could return within a second, so its rate holds only if that H is carried off.", "The search moved inhibitors by up to 2.6 Å across the face, and the energies include that. No barrier to those moves was calculated, so the layer may block more than this shows."]}}, "log10_rate_of_the_fastest_reaction_per_site_per_second": {"r²SCAN+rVV10": [2.1, 1.4, 0.9], "rev-vdW-DF2": [-0.9, -1.0, -1.1], "optB88-vdW": [1.6, 1.0, 0.6], "spread": [3.0, 2.4, 2.0]}}, "SiO₂": {"whole_molecule": {"shortest_distances_Å": {"its H to an inhibitor's H": 2.18}, "height_of_its_Ru_above_the_undisturbed_layer's_highest_heavy_atom_Å": 1.0, "bader_charge_of_the_bound_molecule_e": 0.01, "binding_energy_eV": {"r²SCAN+rVV10": -0.87, "rev-vdW-DF2": -0.78, "optB88-vdW": -1.12, "HSE06-D3(BJ)": -0.89, "ωB97M-V": -0.99, "spread": "0.34 eV (39%)"}, "vibrations": "estimated", "desorption": {"log10_prefactor_per_second_at_250_C": 18.2, "log10_rate_constant_per_second": {"r²SCAN+rVV10": [9.1, 10.9, 12.1], "rev-vdW-DF2": [10.2, 11.8, 12.8], "optB88-vdW": [6.2, 8.5, 10.1], "HSE06-D3(BJ)": [8.9, 10.7, 11.9], "ωB97M-V": [7.8, 9.8, 11.2], "spread": [4.0, 3.3, 2.7]}}}, "log10_rate_of_the_fastest_reaction_per_site_per_second": {"r²SCAN+rVV10": [-23.8, -19.1, -15.4], "rev-vdW-DF2": [-23.6, -18.2, -14.7], "optB88-vdW": [-19.0, -15.6, -12.4], "HSE06-D3(BJ)": [-25.4, -19.9, -16.6], "ωB97M-V": [-25.2, -20.8, -17.7], "spread": [6.4, 5.2, 5.3]}, "other_reactions": [{"equation": "O–H* + Ru(EtCp)₂ → O–Ru(EtCp)* + EtCpH", "doubts": ["Some of these results are doubtful; see the notes after them."], "r²SCAN+rVV10": {"reaction_energy_with_the_by_product_in_the_gas_eV": 1.82}, "notes_on_the_results": {"doubts": ["Its saddle wasn't followed down to the reactants and the products."]}}]}}, "precursor_on_a_layer_with_one_molecule_missing": {"Ru(0001)": {"cell": "1.57 nm², with 136 atoms in the slab and its layer, 2×2 k-points and a cutoff of 540 eV", "not_searched": ["The clean face's reaction Ru(EtCp)₂ → Ru(EtCp)* + EtCp* wasn't searched here.", "The products of an attack at the N that anchors the inhibitor, with a ligand going to the face's Ru didn't keep their bonds as DFT relaxed them."], "whole_molecule": {"shortest_distances_Å": {"its C to the face's Ru": 2.17, "its Ru to the face's Ru": 2.48}, "height_of_its_Ru_above_the_undisturbed_layer's_highest_heavy_atom_Å": -4.2, "bader_charge_of_the_bound_molecule_e": -0.65, "binding_energy_eV": {"r²SCAN+rVV10": -1.82, "rev-vdW-DF2": -1.41, "optB88-vdW": -1.43, "spread": "0.41 eV (23%)"}, "vibrations": "estimated", "desorption": {"log10_prefactor_per_second_at_250_C": 19.5, "log10_rate_constant_per_second": {"r²SCAN+rVV10": [-2.0, 2.2, 4.9], "rev-vdW-DF2": [2.9, 6.1, 8.2], "optB88-vdW": [2.7, 6.0, 8.1], "spread": [4.9, 3.9, 3.3]}}}, "fastest_reaction_by_r²SCAN+rVV10_at_250_C": {"equation": "Ru(EtCp)₂ → C₁₄H₁₇Ru* + H*, by C–H scission", "sort": "scission of one of its C–H bonds", "lengths_at_its_top_Å": {"C–H, parting": 1.49}, "barrier_eV": {"r²SCAN+rVV10": 0.24, "rev-vdW-DF2": 0.24, "optB88-vdW": 0.33, "spread": "0.09 eV (38%)"}, "top_eV": {"r²SCAN+rVV10": -1.58, "rev-vdW-DF2": -1.17, "optB88-vdW": -1.1, "spread": "0.48 eV (30%)"}, "reaction_energy_eV": {"r²SCAN+rVV10": -2.28, "rev-vdW-DF2": -1.8, "optB88-vdW": -1.7, "spread": "0.58 eV (25%)"}, "vibrations": "estimated", "log10_prefactor_per_second_at_250_C": 12.8, "notes_on_the_results": {"doubts": ["Its own way in had a hump, which isn't counted, since in the learned potential another pose gets to the face more easily. No path between the two was searched."]}}, "log10_rate_of_the_fastest_reaction_per_site_per_second": {"r²SCAN+rVV10": [4.2, 4.1, 4.1], "rev-vdW-DF2": [4.2, 4.1, 4.1], "optB88-vdW": [4.2, 4.1, 4.1], "spread": [0.0, 0.0, 0.0]}}}, "comparison": {"about": "These are calculated steps on ideal slabs, and no forecast of whether or where a film grows, even where the methods agree. A rule that we built on such steps called 22 of 50 published cases of selective deposition rightly (44%), where always saying “no selectivity” gets 25. What follows comes from the same states as the rates above. The precursor's uptake is how often an empty site gains it for at least a second. Where the bound molecule stays that long, every collision is assumed to count, less any that a calculated saddle before that state turns back. Otherwise it's the collisions times the chance of its likeliest reaction that leaves its central atom there. It has a range where a product can fall back or carry that atom off, or where the whole molecule, if it ignored its neighbours, would fill most sites but leaves within a second, as the further step that uses that state up takes a second or no time. Where r²SCAN+rVV10 has a by-product leave within that second, its calculated exit is the further step, and gives no range. By our own criterion the inhibitor stays where a lone molecule takes the layer's form within 100 s at 100 Pa, and then can't return to the gas within a second. A form that loses an H to a metal, or an acidic one to a bare metallic nitride's N or a metal's adsorbed O (whose hop to the metal is assumed), stays instead unless it's over 0.2 eV uphill in free energy, with that H adsorbed or gone as H₂ at 0.1 Pa, and always where we lack the H's energy. The layer is then taken to be complete, unless heat removes one of its molecules, or takes one over the top of a scission on a metal (other than a β hydrogen's), within a second, which may only thin it, and the precursor then has no rate. Nor has it where a form that wouldn't last crosses such a top, or loses one of two fragments other than H, sooner than it returns to the gas. Otherwise, where no form stays the surface is taken to be clean, though a few molecules may still break there, and where only another form does, whose layer wasn't calculated, the precursor has no rate. A layer is full by our own cut-off on what a further molecule gains, and a missing molecule's site is as it was before the inhibitor came. Further bonds, cross-links and reactions of a molecule's leftover ligands are left out, and only a few sorts of loss were searched. A form that has given off a by-product is assumed not to return, though on a hydroxylated oxide it might, by taking a neighbouring OH's proton.", "the_inhibitor's_fate": {"Ru(0001)": {"note": "These leave out a possible way of decomposing, which wasn't searched.", "r²SCAN+rVV10": ["stays but loses a further H", "stays but loses a further H", "stays but loses a further H"], "rev-vdW-DF2": ["stays but loses a further H", "stays but loses a further H", "stays but loses a further H"], "optB88-vdW": ["stays but loses a further H", "stays but loses a further H", "stays but loses a further H"]}, "SiO₂": {"r²SCAN+rVV10": ["stays", "stays", "stays"], "rev-vdW-DF2": ["stays", "stays", "stays"], "optB88-vdW": ["stays in another form", "stays", "stays"], "HSE06-D3(BJ)": ["stays in another form", "stays", "stays"], "ωB97M-V": ["reacts too slowly to stay", "stays", "stays"]}}, "at_250_C": {"the inhibitor": "By r²SCAN+rVV10, on Ru(0001) the inhibitor stays but loses a further H, and on SiO₂ it stays. On Ru(0001) the layer may decompose far sooner than calculated, by a scission that wasn't searched. On Ru(0001) a molecule of the layer loses a β hydrogen to the metal in about 10^-10 s and stays in that form, which the uptakes leave out. On Ru(0001) each of its molecules keeps a reactive group on its Si, whose further reactions are left out. On Ru(0001) no rate is given for the layer's loss by H₂. On SiO₂ each of its molecules keeps a reactive group on its Si, whose further reactions are left out. On SiO₂ no rate is given for the layer's loss by H₂. The film's own surface is like Ru(0001), so in this model further doses of the inhibitor would fare on the film as they do there."}}}